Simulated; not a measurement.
{"formula": "YbVO4", "space_group": "I4_1/amd", "property": "a calculation that gave no result", "of": {"calculation": "the electrons' response", "settings": {"functional": "hse06"}}, "method": {"name": "the electrons' response in HSE06, for the crystal as relaxed in r²SCAN", "program": "dft"}, "notes": ["The remaining notes are on the crystal's structure and ground state.", "r²SCAN binds trivalent Yb too weakly, by about 0.6 eV for each Yb atom beyond its usual error, and divalent YbCl₂ by 0.4, in our tests against measurement. It also puts Yb's filled 4f levels too high, which narrows the gap of a compound of divalent Yb or closes it.", "Beside the open 4f shell of trivalent Ce, Eu or Yb, the gap in r²SCAN usually opens at the 4f levels, and was 4 to 8 times too narrow in our tests on five oxides.", "r²SCAN can choose the wrong magnetic order, or give one to a crystal that really has none."], "caution": "The crystal's structure or ground state is in some doubt; see the notes after the results.", "structure": {"origin_choice": 2, "cell": {"a": 7.039, "c": 6.227}, "sites": [["Yb", "4a", 0, 0.75, 0.125], ["V", "4b", 0, 0.25, 0.375], ["O", "16h", 0, 0.0637, 0.1998]], "relaxed_in": "r²SCAN", "starting_structure": "a calculated one from the Materials Project"}, "ground_state": {"method": "r²SCAN", "program": "dft", "energy_above_hull_meV_per_atom": 0, "magnetic_order": "ferromagnetic", "kind_of_order_is_decided_in_this_method": false}, "notes_on_the_results": {"notes": ["It stopped with an error.", "The remaining notes are on the crystal's structure and ground state.", "The magnetic order is undecided, since no other order was obtained on this structure.", "The bands are those of the cell of 48 atoms that gives the energy. It is made of copies or near copies of a smaller one, of 12 atoms, but a fresh run in that ended 8.3 meV per atom higher, with a gap of 0.80 eV on its own k-mesh. Such a difference can come from another state of the electrons, from a slight distortion that is lost, or from the k-mesh.", "A further start on the same structure and k-points, with the DFT code's light search for a lower state, ended at the same energy. That search tries few states, and is no full test of this one's stability, so there may be a lower one, with other bands.", "No gap with spin–orbit coupling is given, since the r²SCAN runs with it weren't set up from these bands."]}, "run_times": {"this_calculation": ["HSE06 single point (12 atoms, 45 k-points, spin-polarised): 15 min on 16 vCPUs (AMD EPYC).", "HSE06 DFPT permittivity and Born charges with their ground state, stopped by an error (12 atoms, 45 k-points, spin-polarised): 10 min on 32 vCPUs (Intel Xeon).", "Together these used 9.5 vCPU-hours."]}}